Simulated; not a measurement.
{"formula": "Gd", "space_group": "Cmme", "property": "electric field gradients and quadrupole couplings", "method": {"name": "r²SCAN", "program": "dft", "known_error": "In our tests on 74 crystals, none a known magnet or with a U, 83 quadrupole couplings lay typically 10% from the measured ones, but small ones can be far off, and in four salts with nearly degenerate d orbitals Fe's Mössbauer splittings were mostly 1.6 to 3 times too large."}, "notes": ["The gradients are for atoms at rest. Vzz is the tensor's principal value of largest size. A coupling is the size of eQVzz/h, for the isotope's tabulated quadrupole moment Q (Stone, IAEA, INDC(NDS)-0833, 2021).", "Spin–orbit coupling is left out, which can move the gradients at and beside Gd. In our tests it moved some heavy elements' by next to nothing, and Bi's in Bi₂Se₃ by over half.", "The gradient at Gd is less sure than the known error says: in our tests on three metals, Gd's was 0.4 to 1.6 times the measured one.", "The gradients are those of the magnetic state, whose order, uneven filling of the orbitals or slight distortion can give a site a gradient or an asymmetry that the structure's symmetry forbids. Where it makes a site's atoms differ, the largest is given. An NQR line leaves out the hyperfine field of that order, which would split it.", "The remaining notes are on the crystal's structure and ground state.", "r²SCAN can choose the wrong magnetic order in a metal."], "caution": "Some of these results are doubtful; see the notes after them.", "values": {"sites": {"Gd": {"Vzz_1e21_V_per_m2": 5.49, "asymmetry": 0.83, "Vzz_axis": "along c", "isotope": "155Gd", "quadrupole_coupling_size_MHz": 169, "highest_NQR_line_MHz": 93.5}}}, "measured": ["Measured on Gd (P63/mmc): quadrupole coupling 108 MHz (for Gd, for ¹⁵⁵Gd, at 4.2 K, by Mössbauer spectroscopy, on a polycrystal)."], "structure": {"cell": {"a": 3.778, "b": 6.05, "c": 5.962}, "sites": [["Gd", "4g", 0, 0.25, 0.2442]], "relaxed_in": "r²SCAN", "starting_structure": "a calculated one from the Materials Project"}, "ground_state": {"method": "r²SCAN", "program": "dft", "energy_above_hull_meV_per_atom": 96, "magnetic_order": "antiferromagnetic"}, "notes_on_the_results": {"notes": ["Where the asymmetry is near 1, Vzz's sign and axis say little.", "The remaining notes are on the crystal's structure and ground state.", "The crystal's relaxation began in space group Im-3m with 1 atom in the primitive cell, and didn't keep that symmetry.", "Another structure of this formula, a measured one (COD 9010991) in space group P6_3/mmc, lies 96 meV per atom below the crystal."]}, "run_times": {"this_property": ["r²SCAN single point with electric field gradients, 2 runs (4 atoms, spin-polarised): 28 s (3,000 k-points) and 1.8 min (8,192 k-points) on 16 vCPUs (AMD EPYC)."]}}